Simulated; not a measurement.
{"formula": "Sc5MgCu6", "space_group": "Immm", "property": "relaxed structure and formation energy", "method": {"name": "r²SCAN", "program": "dft", "known_error": "On alloys and other crystals with few anions or none in our tests, it missed measured formation enthalpies by 0.05 eV per atom and volumes by 1.5% on average. Its competing phases and elements may have used any of our builds. Put on one zero, their energies agreed within 0.13 meV per atom in nine of ten, but about one magnetic run in fifty ended in another state."}, "notes": ["A learned potential took the relaxation's first steps, and DFT finished it. No distortion of lower symmetry was looked for, except any that an order of spins or orbitals brings, so the crystal may be unstable against one.", "The hull is built from a list of measured and predicted phases of these elements, in the same method. Most of those were relaxed by a learned potential and then loosely by DFT, which in a few left the potential's cell as it was.", "In our tests the cohesive energies of 22 transition metals missed by 0.4 eV per atom on average, and a compound carries its elements' errors in proportion.", "The states at the Fermi level are averaged over about 0.1 eV.", "A label such as Sc1 counts that element's sites, in the structure's order.", "The formation energy is relative to hcp Sc (ferromagnetic in r²SCAN, unlike the real metal; the moments lower that metal by about 40 meV per Sc atom), hcp Mg and fcc Cu.", "Our list of phases has no other structure of this formula, so none was compared."], "structure": {"cell": {"a": 4.552, "b": 6.454, "c": 13.664}, "sites": [["Sc", "2a", 0, 0, 0], ["Sc", "4i", 0, 0, 0.3381], ["Sc", "4j", 0.5, 0, 0.17], ["Mg", "2d", 0.5, 0, 0.5], ["Cu", "4h", 0, 0.2636, 0.5], ["Cu", "8l", 0, 0.2401, 0.1698]], "relaxed_in": "r²SCAN", "before_relaxation": {"source": "a calculated one from the Alexandria database", "space_group": "Immm", "cell": {"a": 4.572, "b": 6.514, "c": 13.751}, "sites": [["Sc", "2a", 0, 0, 0], ["Sc", "4i", 0, 0, 0.3372], ["Sc", "4j", 0.5, 0, 0.169], ["Mg", "2d", 0.5, 0, 0.5], ["Cu", "4h", 0, 0.2608, 0.5], ["Cu", "8l", 0, 0.2429, 0.1695]]}}, "values": {"formation_energy_eV_per_atom": -0.237, "energy_above_hull_meV_per_atom": 13, "cohesive_energy_eV_per_atom": 4.0, "band_gap_eV": 0.0, "states_at_fermi_level_per_eV_per_atom": 0.65, "unenhanced_sommerfeld_coefficient_mJ_per_K2_per_mol_of_atoms": 1.53, "density_g_per_cm3": 5.22, "volume_Å3_per_atom": 16.72, "magnetic_order": "none", "dimensions_of_bonding": 3, "is_polar": false, "nearest_neighbours_Å": {"Sc–Cu": 2.74, "Mg–Cu": 2.84}, "neighbours": {"Sc1": "8 Cu (4 at 2.74 and 4 at 2.79 Å), 2 Mg at 3.23 Å and 4 Sc at 3.25 Å", "Sc2": "8 Cu (2 at 2.77, 2 at 2.79 and 4 at 2.83 Å), 2 Mg at 3.17 Å and 4 Sc at 3.23 Å", "Sc3": "8 Cu (4 at 2.75, 2 at 2.76 and 2 at 2.78 Å) and 6 Sc (4 at 3.23 and 2 at 3.25 Å)", "Mg": "8 Cu (4 at 2.84 and 4 at 2.86 Å) and 6 Sc (4 at 3.17 and 2 at 3.23 Å)", "Cu1": "6 Sc (2 at 2.74, 2 at 2.78 and 2 at 2.79 Å), 2 Mg at 2.84 Å and 5 Cu (1 at 3.05 and 4 at 3.25 Å)", "Cu2": "7 Sc at 2.75 to 2.83 Å, 1 Mg at 2.86 Å and 5 Cu (1 at 3.10, 2 at 3.16 and 2 at 3.25 Å)"}, "lowest_mixture_of_other_formulas": [{"formula": "ScCu", "space_group": "Pm-3m", "share_of_atoms": 0.556, "formation_energy_eV_per_atom": -0.27, "structure_is_from": "the Materials Project"}, {"formula": "Sc2MgCu2", "space_group": "P4/mbm", "share_of_atoms": 0.278, "formation_energy_eV_per_atom": -0.224, "structure_is_by_analogy": true}, {"formula": "ScMgCu4", "space_group": "F-43m", "share_of_atoms": 0.167, "formation_energy_eV_per_atom": -0.226, "structure_is_by_analogy": true}], "energy_above_that_mixture_meV_per_atom": 13}, "notes_on_the_results": {"notes": ["The relaxed crystal is itself among the listed phases, one from Alexandria.", "No lower state came from starting with parallel or opposed spins."]}, "run_times": {"relaxation_and_ground_state": ["The learned potential PET-MAD, first guess at the structure, which DFT may not use (12 atoms): 9 s on 4 vCPUs (AMD EPYC).", "r²SCAN single point, 10 runs (12 atoms): from 19 s (160 k-points, light settings) to 61 s (160 k-points, spin-polarised, light settings) on 4 vCPUs (Intel Xeon), summing to 6.8 min.", "r²SCAN single point (12 atoms, 480 k-points): 6 s on 16 vCPUs (AMD EPYC).", "r²SCAN relaxation, 2 runs (12 atoms): 10 s (192 k-points, 5 steps) and 14 s (480 k-points, 4 steps) on 16 vCPUs (AMD EPYC).", "r²SCAN single point with band energies (12 atoms, 240 k-points, bands at 194 k-points): 15 s on 16 vCPUs (AMD EPYC).", "Together these used 40 vCPU-minutes."]}}